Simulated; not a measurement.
{"material": "amorphous Si₀.₉Al₀.₁O₁.₉₅ on InAs", "family": "amorphous insulators on silicon, germanium and other cubic channels", "design": {"channel": "InAs", "host": "Si", "guest": "Al", "share": 0.1, "nitrogen": 0}, "what": "one cell of amorphous Si₀.₉Al₀.₁O₁.₉₅", "formula": "Al4O78Si36", "method": "Quenched from the melt with the learned potential PET-MAD, which also gave the vibrations, and relaxed with its cell in r²SCAN (our DFT code). The gap with vibrations is from one snapshot, so its difference from the gap at rest is noisy. A gap is at Γ. It passes over one filled level for every 20 anions, and up to as many empty ones that are spread over fewer than ten atoms. The optical permittivity is from r²SCAN in VASP.", "check_against_measurements": {"summary": "This method failed its check, against internal photoemission from one group on 12 channels and photoemission from seven groups on silicon. Between channels, a change in the insulator's conduction edge over the channel's valence edge was 0.68 eV off (root mean square), where 0.5 was allowed and predicting no change gives 0.70. A change of insulator was 0.69 eV off for electrons, against 0.64, and 0.87 for holes, against 0.92. Without silica, both were about twice as far off as predicting no change. Against internal photoemission, the conduction edges of insulators other than silica lay 0.5 eV too low on silicon, on average, and 0.5 eV too high on germanium. Barriers for holes were 0.7 eV too high on average, and Al₂O₃'s and HfO₂'s on silicon 0.9 to 2.3 eV too high. Nine of the alloy channels weren't compared, SiGe among them. The channel's gap, which the barrier for electrons subtracts, is unchecked, as are the density, the permittivity and the bonds.", "properties": {}}, "caveats": ["By our own rule, a cell is partly crystallised if its cations' strongest Bragg peak is over half a perfect crystal's. Glassy ones have 0.15 to 0.4 of it, and some lie between.", "The hybrid's gaps of these glasses can miss those of real films by about 2 eV either way. Silica's is 9.9 eV against a measured 8.9 (Afanas'ev and Stesmans, 2000)."], "quench_ps": 13.8, "partly_crystallised": false, "density_g_cm3": 2.116, "optical_permittivity_zz": 2.08, "gap_ev": {"r2scan": 5.355, "hse06": 6.447, "dielectric_dependent_pbe0": 9.572, "dielectric_dependent_pbe0_with_vibrations": 9.475}, "cations": {"Al": {"anions_around": 3.5, "median_bond_angstrom": 1.725}, "Si": {"anions_around": 3.972, "median_bond_angstrom": 1.619}}, "largest_force_left_ev_angstrom": 0.051, "structure_from_learned_potential": {"lattice_angstrom": [[12.281, 0.0, 0.0], [0.0, 12.281, 0.0], [0.0, 0.0, 12.281]], "sites_fractional": [["O", 0.9304, 0.9531, 0.5309], ["Si", 0.9283, 0.9081, 0.4084], ["Si", 0.7917, 0.7464, 0.7434], ["Al", 0.4283, 0.8326, 0.6246], ["O", 0.0351, 0.7701, 0.8725], ["O", 0.9192, 0.7755, 0.3971], ["O", 0.773, 0.2543, 0.9686], ["O", 0.3494, 0.0404, 0.9688], ["O", 0.9998, 0.5693, 0.9474], ["Si", 0.7286, 0.7573, 0.9726], ["O", 0.043, 0.5895, 0.6169], ["Si", 0.8167, 0.4552, 0.415], ["O", 0.6566, 0.269, 0.7901], ["O", 0.3886, 0.0927, 0.1687], ["Si", 0.0091, 0.1032, 0.7953], ["Si", 0.3637, 0.8199, 0.2313], ["O", 0.8176, 0.9598, 0.3586], ["Si", 0.9481, 0.6758, 0.9007], ["O", 0.8702, 0.7373, 0.006], ["Si", 0.1525, 0.5616, 0.6877], ["O", 0.1464, 0.1027, 0.4559], ["O", 0.8668, 0.6537, 0.8023], ["O", 0.8763, 0.4894, 0.5285], ["O", 0.3815, 0.8301, 0.8997], ["O", 0.0322, 0.9578, 0.3443], ["O", 0.7011, 0.4057, 0.4534], ["Si", 0.17, 0.3777, 0.4282], ["O", 0.0754, 0.4086, 0.5155], ["Si", 0.4805, 0.5521, 0.3787], ["O", 0.4539, 0.322, 0.8112], ["O", 0.2998, 0.7022, 0.2376], ["O", 0.5927, 0.5289, 0.5965], ["Si", 0.3467, 0.7577, 0.0074], ["O", 0.6934, 0.9983, 0.1918], ["O", 0.0549, 0.8274, 0.0702], ["O", 0.768, 0.0463, 0.9948], ["O", 0.5911, 0.623, 0.3812], ["O", 0.9681, 0.3233, 0.1622], ["Si", 0.5883, 0.6302, 0.6791], ["Si", 0.8506, 0.146, 0.9618], ["O", 0.3627, 0.8491, 0.1019], ["O", 0.8746, 0.8857, 0.1654], ["O", 0.0764, 0.8275, 0.6122], ["Si", 0.3497, 0.5945, 0.1742], ["Si", 0.2496, 0.41, 0.0543], ["O", 0.4475, 0.5488, 0.2504], ["Al", 0.0391, 0.2766, 0.0485], ["Si", 0.5404, 0.2658, 0.7253], ["Si", 0.1897, 0.7635, 0.6136], ["O", 0.7308, 0.8007, 0.8487], ["O", 0.3934, 0.615, 0.4566], ["O", 0.1074, 0.339, 0.3211], ["O", 0.2032, 0.6904, 0.5026], ["Si", 0.316, 0.9486, 0.8827], ["O", 0.5509, 0.0226, 0.037], ["O", 0.1814, 0.3017, 0.0764], ["Si", 0.9845, 0.2995, 0.2868], ["Si", 0.2665, 0.156, 0.4768], ["O", 0.2677, 0.4948, 0.1562], ["O", 0.3736, 0.3936, 0.0057], ["O", 0.1097, 0.4805, 0.7785], ["O", 0.2522, 0.2872, 0.477], ["Si", 0.7045, 0.3351, 0.8937], ["Si", 0.2726, 0.5783, 0.493], ["O", 0.3454, 0.9972, 0.7655], ["Si", 0.4653, 0.328, 0.9434], ["Si", 0.4395, 0.0925, 0.047], ["O", 0.7556, 0.4523, 0.8726], ["O", 0.017, 0.5868, 0.4003], ["O", 0.2194, 0.7269, 0.9872], ["O", 0.8851, 0.1229, 0.8337], ["O", 0.5877, 0.392, 0.9569], ["O", 0.7059, 0.6929, 0.6633], ["O", 0.3118, 0.9244, 0.2904], ["O", 0.8705, 0.8327, 0.6884], ["Si", 0.5904, 0.4198, 0.5247], ["Si", 0.1265, 0.8146, 0.9578], ["O", 0.9623, 0.1541, 0.0266], ["O", 0.9505, 0.6862, 0.2084], ["O", 0.4759, 0.2111, 0.002], ["O", 0.1922, 0.6838, 0.7216], ["O", 0.3225, 0.1164, 0.5884], ["Si", 0.772, 0.9096, 0.2477], ["O", 0.1863, 0.92, 0.9054], ["Si", 0.0032, 0.5186, 0.5153], ["Al", 0.6444, 0.534, 0.9075], ["O", 0.4974, 0.4323, 0.4308], ["Si", 0.0758, 0.4659, 0.9054], ["O", 0.4794, 0.9598, 0.6072], ["Si", 0.9233, 0.656, 0.3371], ["O", 0.1108, 0.17, 0.8158], ["O", 0.1904, 0.485, 0.9649], ["O", 0.5719, 0.5869, 0.8012], ["O", 0.0132, 0.3583, 0.9347], ["Si", 0.0838, 0.0804, 0.3398], ["O", 0.4858, 0.8045, 0.2742], ["O", 0.2367, 0.4895, 0.4027], ["Si", 0.3069, 0.0555, 0.2658], ["O", 0.4964, 0.7171, 0.6473], ["O", 0.0083, 0.9932, 0.7263], ["O", 0.2918, 0.8421, 0.6166], ["O", 0.4988, 0.1432, 0.7088], ["Si", 0.9427, 0.7846, 0.1219], ["O", 0.6803, 0.8541, 0.0432], ["O", 0.2538, 0.518, 0.6117], ["Al", 0.6, 0.7356, 0.304], ["O", 0.6768, 0.6414, 0.9947], ["O", 0.719, 0.7923, 0.2699], ["Si", 0.973, 0.9001, 0.6422], ["O", 0.8192, 0.5711, 0.3428], ["O", 0.5579, 0.3214, 0.6068], ["O", 0.8878, 0.3616, 0.3553], ["Si", 0.4106, 0.056, 0.665], ["O", 0.3992, 0.6455, 0.057], ["O", 0.988, 0.1683, 0.3178], ["Si", 0.673, 0.9866, 0.0619], ["O", 0.1783, 0.0825, 0.2454], ["O", 0.344, 0.1188, 0.3754]]}, "structure_after_r2scan": {"lattice_angstrom": [[12.366, -0.078, 0.463], [-0.078, 12.002, 0.339], [0.463, 0.339, 12.545]], "sites_fractional": [["O", 0.9132, 0.9499, 0.5254], ["Si", 0.9195, 0.9098, 0.4055], ["Si", 0.8113, 0.7525, 0.7546], ["Al", 0.4409, 0.845, 0.6186], ["O", 0.0432, 0.7749, 0.8801], ["O", 0.9058, 0.7755, 0.3986], ["O", 0.7689, 0.2469, 0.9595], ["O", 0.368, 0.0406, 0.9543], ["O", 0.0072, 0.5684, 0.9604], ["Si", 0.7351, 0.7507, 0.9777], ["O", 0.0302, 0.5803, 0.6183], ["Si", 0.8145, 0.4474, 0.4266], ["O", 0.6428, 0.2569, 0.7978], ["O", 0.3875, 0.0763, 0.1613], ["Si", 0.0213, 0.1123, 0.7808], ["Si", 0.3525, 0.811, 0.2284], ["O", 0.8215, 0.9725, 0.3488], ["Si", 0.9555, 0.6761, 0.911], ["O", 0.872, 0.7324, 0.0152], ["Si", 0.1411, 0.5707, 0.6808], ["O", 0.1489, 0.0901, 0.4577], ["O", 0.878, 0.6547, 0.8179], ["O", 0.8705, 0.473, 0.5367], ["O", 0.3863, 0.8253, 0.9045], ["O", 0.0343, 0.9526, 0.3471], ["O", 0.6951, 0.4004, 0.4631], ["Si", 0.1648, 0.3801, 0.4221], ["O", 0.0715, 0.4014, 0.5167], ["Si", 0.4719, 0.5444, 0.3728], ["O", 0.4464, 0.3268, 0.8284], ["O", 0.2916, 0.6884, 0.246], ["O", 0.6097, 0.555, 0.5853], ["Si", 0.3404, 0.7513, 0.0129], ["O", 0.6932, 0.0015, 0.1854], ["O", 0.053, 0.8278, 0.0722], ["O", 0.7723, 0.0329, 0.9858], ["O", 0.5841, 0.612, 0.3484], ["O", 0.9657, 0.3168, 0.1724], ["Si", 0.608, 0.645, 0.6773], ["Si", 0.8529, 0.1423, 0.9598], ["O", 0.3418, 0.8447, 0.1022], ["O", 0.8696, 0.8854, 0.164], ["O", 0.0938, 0.8637, 0.5878], ["Si", 0.3386, 0.58, 0.1828], ["Si", 0.244, 0.4027, 0.0603], ["O", 0.4271, 0.5222, 0.2569], ["Al", 0.0322, 0.2697, 0.0571], ["Si", 0.5293, 0.2722, 0.7391], ["Si", 0.194, 0.7801, 0.5916], ["O", 0.7461, 0.8072, 0.8575], ["O", 0.39, 0.6212, 0.4455], ["O", 0.1023, 0.3528, 0.3193], ["O", 0.1974, 0.7028, 0.4878], ["Si", 0.3251, 0.9463, 0.8813], ["O", 0.5548, 0.0068, 0.0357], ["O", 0.1727, 0.2913, 0.0817], ["Si", 0.9848, 0.2997, 0.2946], ["Si", 0.2668, 0.1504, 0.4691], ["O", 0.2514, 0.4863, 0.1592], ["O", 0.3731, 0.3859, 0.0238], ["O", 0.1118, 0.4944, 0.7858], ["O", 0.2473, 0.2838, 0.4574], ["Si", 0.6998, 0.3268, 0.8861], ["Si", 0.2656, 0.5881, 0.4828], ["O", 0.3462, 0.9842, 0.7567], ["Si", 0.4657, 0.3274, 0.9547], ["Si", 0.4462, 0.0803, 0.0421], ["O", 0.7545, 0.4446, 0.8497], ["O", 0.0111, 0.5877, 0.4072], ["O", 0.2162, 0.7187, 0.9909], ["O", 0.902, 0.1283, 0.8358], ["O", 0.5883, 0.3913, 0.9553], ["O", 0.7305, 0.704, 0.6745], ["O", 0.3026, 0.912, 0.2944], ["O", 0.9014, 0.8386, 0.7032], ["Si", 0.5884, 0.4365, 0.5344], ["Si", 0.1298, 0.8134, 0.9628], ["O", 0.9503, 0.1516, 0.0339], ["O", 0.9466, 0.6843, 0.2158], ["O", 0.4873, 0.2058, 0.0073], ["O", 0.1734, 0.6991, 0.7009], ["O", 0.3193, 0.1191, 0.5808], ["Si", 0.7706, 0.9189, 0.2497], ["O", 0.1956, 0.9229, 0.9131], ["Si", 0.9959, 0.5108, 0.5206], ["Al", 0.6509, 0.5316, 0.8969], ["O", 0.4933, 0.4368, 0.451], ["Si", 0.0833, 0.4671, 0.9121], ["O", 0.486, 0.9792, 0.5969], ["Si", 0.9189, 0.6554, 0.3451], ["O", 0.1285, 0.1611, 0.8079], ["O", 0.1979, 0.4782, 0.9636], ["O", 0.5808, 0.589, 0.7955], ["O", 0.0186, 0.3548, 0.9417], ["Si", 0.0883, 0.0767, 0.3468], ["O", 0.4784, 0.8008, 0.2498], ["O", 0.2316, 0.4977, 0.3998], ["Si", 0.307, 0.0468, 0.2663], ["O", 0.523, 0.7399, 0.6475], ["O", 0.0079, 0.0303, 0.6868], ["O", 0.3102, 0.8377, 0.591], ["O", 0.4782, 0.1557, 0.7106], ["Si", 0.9383, 0.7827, 0.1252], ["O", 0.682, 0.8386, 0.0559], ["O", 0.2426, 0.5274, 0.6031], ["Al", 0.5902, 0.7406, 0.2906], ["O", 0.6829, 0.6293, 0.988], ["O", 0.709, 0.8055, 0.2906], ["Si", 0.9815, 0.9198, 0.6266], ["O", 0.8159, 0.5687, 0.3575], ["O", 0.5523, 0.3473, 0.6307], ["O", 0.8854, 0.3558, 0.3649], ["Si", 0.4064, 0.0643, 0.6578], ["O", 0.3934, 0.6391, 0.066], ["O", 0.9948, 0.1675, 0.3342], ["Si", 0.6752, 0.9759, 0.0622], ["O", 0.1836, 0.0855, 0.2498], ["O", 0.3462, 0.1096, 0.3689]]}, "run_times": ["r²SCAN and HSE06 on the channel's crystal in our DFT code (8 atoms): 52 s on 16 vCPUs (AMD EPYC).", "melt, quench and vibrations of the glass with PET-MAD, 6 runs (118 atoms): 2,426 to 2,746 s each on 4 vCPUs (AMD EPYC).", "r²SCAN relaxation of the glass in our DFT code, 6 runs (118 atoms): 82 to 181 s each on 16 vCPUs (AMD EPYC, Intel Xeon).", "levels of the glass in our DFT code, once with HSE06 and twice with dielectric-dependent PBE0, 6 runs (118 atoms): 219 to 574 s each on 16 vCPUs (AMD EPYC, Intel Xeon).", "melt and quench of the insulator on the channel with PET-MAD, 10 runs (274 atoms): 882 to 1,905 s each on 16 vCPUs (AMD EPYC, Intel Xeon).", "r²SCAN relaxation of the stack in our DFT code, 10 runs (274 atoms): 274 to 834 s each on 16 vCPUs (AMD EPYC, Intel Xeon)."]}